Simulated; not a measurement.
{"formula": "CsSrAsS4", "space_group": "P2_1/m", "property": "electric field gradients and quadrupole couplings", "method": {"name": "r²SCAN+rVV10", "program": "dft", "known_error": "In our tests on 74 crystals, 83 quadrupole couplings of various elements lay typically 10% from the measured ones, and within 25% four times in five, though small ones can be far off."}, "notes": ["The gradients are for atoms at rest. Vzz is the tensor's principal value of largest size. A coupling is the size of eQVzz/h, for the isotope's tabulated quadrupole moment Q (Stone, IAEA, INDC(NDS)-0833, 2021). A site's number counts its element's sites in the structure's order.", "The remaining notes are on the crystal's structure and ground state.", "The gap in r²SCAN+rVV10 is typically 20 to 30% too narrow, by our tests."], "values": {"sites": {"Cs": {"Vzz_1e21_V_per_m2": 5.94, "asymmetry": 0.77, "isotope": "133Cs", "quadrupole_coupling_size_MHz": 0.492, "highest_NQR_line_MHz": 0.099}, "Sr": {"Vzz_1e21_V_per_m2": -3.39, "asymmetry": 0.78, "isotope": "87Sr", "quadrupole_coupling_size_MHz": 25.0, "highest_NQR_line_MHz": 3.96}, "As": {"Vzz_1e21_V_per_m2": 1.13, "asymmetry": 0.37, "Vzz_axis": "towards a neighbouring S", "isotope": "75As", "quadrupole_coupling_size_MHz": 8.53, "highest_NQR_line_MHz": 4.36}, "S1": {"Vzz_1e21_V_per_m2": 20.6, "asymmetry": 0.01, "isotope": "33S", "quadrupole_coupling_size_MHz": 34.7, "highest_NQR_line_MHz": 17.3}, "S2": {"Vzz_1e21_V_per_m2": 21.8, "asymmetry": 0.08, "isotope": "33S", "quadrupole_coupling_size_MHz": 36.6, "highest_NQR_line_MHz": 18.3}, "S3": {"Vzz_1e21_V_per_m2": 21.1, "asymmetry": 0.03, "isotope": "33S", "quadrupole_coupling_size_MHz": 35.4, "highest_NQR_line_MHz": 17.7}}}, "structure": {"cell": {"a": 6.689, "b": 6.866, "c": 9.415, "beta": 108.91}, "sites": [["Cs", "2e", 0.2138, 0.25, 0.4286], ["Sr", "2e", 0.2679, 0.25, 0.9546], ["As", "2e", 0.6951, 0.25, 0.816], ["S", "2e", 0.8814, 0.25, 0.0529], ["S", "2e", 0.8909, 0.25, 0.6736], ["S", "4f", 0.5115, 0.4981, 0.2242]], "relaxed_in": "r²SCAN+rVV10", "starting_structure": "a calculated one from the Alexandria database"}, "ground_state": {"method": "r²SCAN+rVV10", "program": "dft", "energy_above_hull_meV_per_atom": 0, "magnetic_order": "none"}, "notes_on_the_results": {"notes": ["By Löwdin's projections, As's p orbital along the axis of Vzz holds 0.91 electrons, and the two across it 0.92 each on average. These counts move charge from anions to cations, so they compare only between sites with like neighbours, and to about 0.03 electron. In our tests an imbalance of under 0.2 electron followed the gradient poorly."]}, "run_times": {"this_property": ["r²SCAN+rVV10 single point with electric field gradients (14 atoms, 96 k-points): 23 s on 16 vCPUs (Intel Xeon).", "r²SCAN+rVV10 single point (14 atoms, 96 k-points): 7 s on 16 vCPUs (AMD EPYC).", "Together these used 8.0 vCPU-minutes."]}}